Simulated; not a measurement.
{"formula": "InP", "crystal": "InP", "space_group": "F-43m", "property": "how much a point defect lowers the lattice thermal conductivity", "of": {"defect": "Re on In's site", "site": "4a (0, 0, 0)", "charge": 0, "unpaired_electrons": 0, "guest's_distance_from_that_site_in_r²SCAN_Å": 0.0, "masses_amu": {"Re": 186.2, "In": 114.8}, "1e20_per_cm3_as_percent_of_the_atoms": 0.26}, "series": ["Defects on In's site in InP, at a charge of 0, as scatterers of heat", "Re on In's site in InP, at each charge, as a scatterer of heat", "Re on In's site in different crystals, at a charge of 0, as a scatterer of heat"], "method": {"programs": "VASP 6.6.1 for the forces, phono3py 4.13 for three-phonon scattering and the Boltzmann equation, FourPhonon 1.3 for four-phonon scattering, and our own scripts for the sum over the three lowest branches, isotope scattering (by Tamura's formula), relaxations, force constants and T-matrix", "steps": ["The defect's spin and starting structure were taken from a separate search of ours in VASP, among several structures. By that search's energies in r²SCAN+rVV10, set against HSE06's band edges, this is its stable charge for Fermi levels from 0.55 to 1.42 eV above the valence-band top, in a gap of 1.42 eV.", "It was relaxed in r²SCAN in supercells of 64 and 216 sites, and from r²SCAN's structure in HSE06 and in PBEsol in 64, each at that method's own lattice constants. Since one k-point can distort a defect in the small supercell, r²SCAN relaxed it there with 4 symmetric ones, and the force that one alone then leaves was taken out of the other two methods' relaxations. Its distances and stretching constants are given for the large supercell in r²SCAN, and for the small one in the other two.", "In each of those, force constants were calculated for the guest and its first neighbours, and for any far-moved or spin-bearing atoms and their neighbours, by moves of ±0.02 Å, with symmetry used for equivalent atoms. In r²SCAN's small supercell that was done for the nearest 17 atoms, out to about the second neighbours, and every method takes the outer ones' part from there. HSE06 and PBEsol take the change from the small supercell to the large one from r²SCAN. Further out, to about 12 Å, the change in the force constants comes from the defect's strain and the pure crystal's third-order constants.", "Each phonon's rate of scattering is the T-matrix's, which holds to all orders for one defect in an endless crystal (after Mingo and others, 2010). It's averaged over the defect's orientations, multiplied by the concentration, and added to the phonon's other rates. A rate that is given for a frequency is a weighted mean over the phonons within about 12% of it, each scaled to it as the fourth power (or within about 20% and as the square, for the pure crystal's). So near a sharp resonance it can be far from the rate at that very frequency. Mass and bonds interfere, so their separate parts don't add up to the whole. A resonance here is a frequency at which one scattering channel's phase shift rises through an odd multiple of π/2, where that channel scatters as strongly as it can. It may be sharp or very broad, and is counted only if the shift goes on by at least 0.1π before it falls back. The shifts are found with the crystal's spectrum smoothed over about 0.2% of its highest frequency, so a resonance that needs a sharper feature of that spectrum, such as a flat band's edge, isn't counted. In 200 tests on coarser grids of frequencies and wavevectors, 96% gave the same result within 3%. In the others the lowest resonance moved by up to 60%, or was found on only one grid.", "The pure crystal was relaxed in each method, at 0 K and with no thermal expansion. HSE06's was relaxed in r²SCAN with the hybrid's change in the forces and stress added, as found in a supercell of 64 atoms.", "Its harmonic force constants come from moving each atom by ±0.02 Å, in r²SCAN in a supercell of 216 atoms. HSE06's and PBEsol's are those, plus the method's own difference from r²SCAN in 64 atoms. Each supercell has one k-point, away from Γ, and a cutoff of 420 eV. The host's In has its d shell in the PAW core. The dipoles' long-range part has VASP's Born charges in PBEsol, and the electronic permittivity in r²SCAN from our DFT code. It's multiplied by 1.01 in HSE06 and 0.87 in PBEsol, as fitted to their distant force constants.", "Its third- and fourth-order constants were fitted to the forces in small, randomly shaken supercells, in r²SCAN and in PBEsol. HSE06 has no fit of its own. It takes r²SCAN's, with the third order multiplied by 1.04, the ratio of the two methods' cubic forces in one shaken supercell.", "The conductivity is the lattice's alone, with three-phonon, four-phonon and natural isotope scattering, and is a mean over directions unless one is named. Relaxation times were summed over a mesh of 29,791 wavevectors, except in the three lowest branches, which our own script summed over 6,000 distinct ones that crowd towards Γ. There the three- and four-phonon rates are interpolated, with the three-phonon ones near Γ calculated on meshes two and four times as fine. For longer waves than were calculated, both are taken to fall as the square of the frequency. What the full solution of the Boltzmann equation adds to the relaxation times' result was taken from a mesh of 9,261 wavevectors, and the tunnelling between branches was added."], "known_error": "This method missed our pass mark against measurements at 300 K. For 11 impurities that give few free carriers, r²SCAN's added thermal resistivity is typically off by a factor of 1.6, either way, where the mark was 1.5. The worst three are off by 2.5 to 3, and the conductivity itself typically by 22%. Of 21 pairs of their samples that differ clearly, 15 are in the right order. A twelfth impurity gave no result. The change in the force constants is cut off beyond the nearest atoms, in every method alike. Against r²SCAN's own forces for a frozen sound wave, on ten dopants, that put the bonds' part of the scattering off by about 10% in the middle of the acoustic band, and by a typical factor of 1.5 (2.7 at worst) at the lowest frequencies tested, either way. Against published calculations of 12 defects, r²SCAN's added resistivity is within 40% for nine. For three shallow dopants it's about two to four times smaller than theirs, which we haven't explained."}, "results": {"r²SCAN": {"mean_conductivity_at_300_K_W_per_m_K": {"pure": 63.4, "1e17 per cm³": 63.3, "1e18 per cm³": 62.6, "1e19 per cm³": 56.3, "1e20 per cm³": 34.5, "1e21 per cm³": 15.5}, "defects_per_cm3_that_lower_it_by": {"a tenth": 8.6e+18, "half": 1.3e+20}, "with_1e20_defects_per_cm3": {"fall_at_300_K_percent": 46, "added_thermal_resistivity_at_300_K_m_K_per_kW": 13, "conductivity_at_300_K_with_part_of_the_scattering_W_per_m_K": {"the change of mass alone": 33.5, "the change of the bonds alone": 35.2}, "other_conductivities_W_per_m_K": {"at 200 K": {"pure": 114, "with_defects": 49.6}, "at 400 K": {"pure": 41.8, "with_defects": 26.4}, "at 600 K": {"pure": 23.1, "with_defects": 17.4}, "with boundaries that limit free paths to 20 nm, at 300 K": {"pure": 5.05, "with_defects": 4.07}, "with boundaries that limit free paths to 100 nm, at 300 K": {"pure": 14.2, "with_defects": 9.54}, "with boundaries that limit free paths to 1000 nm, at 300 K": {"pure": 36.9, "with_defects": 20.8}}, "below_which_half_of_the_heat_is_carried_by_relaxation_times_at_300_K": {"frequency_THz": {"pure": 1.5}, "free_path_nm": {"pure": 620}}, "mean_scattering_rates_of_phonons_at_300_K_per_ns": {"0.5 THz": {"by_the_defects": 0.025, "by_their_mass_alone": 0.022, "by_their_bonds_alone": 0.0095, "in_the_pure_crystal": 1.2}, "1 THz": {"by_the_defects": 0.42, "by_their_mass_alone": 0.65, "by_their_bonds_alone": 0.35, "in_the_pure_crystal": 5.0}, "1.5 THz": {"by_the_defects": 7.9, "by_their_mass_alone": 16, "by_their_bonds_alone": 8.9, "in_the_pure_crystal": 5.9}, "2 THz": {"by_the_defects": 36, "by_their_mass_alone": 21, "by_their_bonds_alone": 40, "in_the_pure_crystal": 20}}}, "lowest_resonance": "none up to 3.2 THz, below which over 90% of the pure crystal's heat is carried", "the_guest's_neighbours": [{"to": "4 P", "distance_Å": 2.31, "stretching_constant_eV_per_Å2": 10.4}], "In's_neighbours_in_the_pure_crystal": [{"to": "4 P", "distance_Å": 2.58, "stretching_constant_eV_per_Å2": 5.6}], "principal_stiffnesses_against_moving_that_atom_alone_eV_per_Å2": {"Re": [21.2, 21.2, 21.2], "In in the pure crystal": [9.1, 9.1, 9.1]}}, "HSE06": {"mean_conductivity_at_300_K_W_per_m_K": {"pure": 70.2, "1e17 per cm³": 70.1, "1e18 per cm³": 69.4, "1e19 per cm³": 63.3, "1e20 per cm³": 40.1, "1e21 per cm³": 17.5}, "defects_per_cm3_that_lower_it_by": {"a tenth": 1e+19, "half": 1.5e+20}, "with_1e20_defects_per_cm3": {"fall_at_300_K_percent": 43, "added_thermal_resistivity_at_300_K_m_K_per_kW": 11, "conductivity_at_300_K_with_part_of_the_scattering_W_per_m_K": {"the change of mass alone": 36.6, "the change of the bonds alone": 40.0}, "other_conductivities_W_per_m_K": {"at 200 K": {"pure": 124, "with_defects": 57.5}, "at 400 K": {"pure": 46.4, "with_defects": 30.6}, "at 600 K": {"pure": 26.5, "with_defects": 20.3}, "with boundaries that limit free paths to 20 nm, at 300 K": {"pure": 5.17, "with_defects": 4.28}, "with boundaries that limit free paths to 100 nm, at 300 K": {"pure": 14.8, "with_defects": 10.5}, "with boundaries that limit free paths to 1000 nm, at 300 K": {"pure": 39.8, "with_defects": 23.9}}, "below_which_half_of_the_heat_is_carried_by_relaxation_times_at_300_K": {"frequency_THz": {"pure": 1.6}, "free_path_nm": {"pure": 690}}, "mean_scattering_rates_of_phonons_at_300_K_per_ns": {"0.5 THz": {"by_the_defects": 0.021, "by_their_mass_alone": 0.019, "by_their_bonds_alone": 0.0075, "in_the_pure_crystal": 1.1}, "1 THz": {"by_the_defects": 0.32, "by_their_mass_alone": 0.54, "by_their_bonds_alone": 0.24, "in_the_pure_crystal": 4.9}, "1.5 THz": {"by_the_defects": 4.4, "by_their_mass_alone": 11, "by_their_bonds_alone": 5.2, "in_the_pure_crystal": 4.6}, "2 THz": {"by_the_defects": 28, "by_their_mass_alone": 26, "by_their_bonds_alone": 33, "in_the_pure_crystal": 17}}}, "lowest_resonance": "none up to 3.5 THz, below which over 90% of the pure crystal's heat is carried", "the_guest's_neighbours": [{"to": "4 P", "distance_Å": 2.32, "stretching_constant_eV_per_Å2": 10.4}], "In's_neighbours_in_the_pure_crystal": [{"to": "4 P", "distance_Å": 2.56, "stretching_constant_eV_per_Å2": 5.8}], "principal_stiffnesses_against_moving_that_atom_alone_eV_per_Å2": {"Re": [21.3, 21.3, 21.3], "In in the pure crystal": [9.4, 9.4, 9.4]}}, "PBEsol": {"mean_conductivity_at_300_K_W_per_m_K": {"pure": 52.4, "1e17 per cm³": 52.4, "1e18 per cm³": 51.6, "1e19 per cm³": 45.9, "1e20 per cm³": 28.3, "1e21 per cm³": 13.9}, "defects_per_cm3_that_lower_it_by": {"a tenth": 7.7e+18, "half": 1.3e+20}, "with_1e20_defects_per_cm3": {"fall_at_300_K_percent": 46, "added_thermal_resistivity_at_300_K_m_K_per_kW": 16, "conductivity_at_300_K_with_part_of_the_scattering_W_per_m_K": {"the change of mass alone": 29.3, "the change of the bonds alone": 29.4}, "other_conductivities_W_per_m_K": {"at 200 K": {"pure": 97.6, "with_defects": 41.7}, "at 400 K": {"pure": 34.2, "with_defects": 21.5}, "at 600 K": {"pure": 18.5, "with_defects": 13.9}, "with boundaries that limit free paths to 20 nm, at 300 K": {"pure": 4.65, "with_defects": 3.66}, "with boundaries that limit free paths to 100 nm, at 300 K": {"pure": 12.4, "with_defects": 8.03}, "with boundaries that limit free paths to 1000 nm, at 300 K": {"pure": 30.6, "with_defects": 16.7}}, "below_which_half_of_the_heat_is_carried_by_relaxation_times_at_300_K": {"frequency_THz": {"pure": 1.4}, "free_path_nm": {"pure": 630}}, "mean_scattering_rates_of_phonons_at_300_K_per_ns": {"0.5 THz": {"by_the_defects": 0.023, "by_their_mass_alone": 0.026, "by_their_bonds_alone": 0.0062, "in_the_pure_crystal": 1.5}, "1 THz": {"by_the_defects": 0.59, "by_their_mass_alone": 0.88, "by_their_bonds_alone": 0.53, "in_the_pure_crystal": 4.5}, "1.5 THz": {"by_the_defects": 19, "by_their_mass_alone": 23, "by_their_bonds_alone": 20, "in_the_pure_crystal": 9.6}, "2 THz": {"by_the_defects": 49, "by_their_mass_alone": 14, "by_their_bonds_alone": 52, "in_the_pure_crystal": 27}}}, "lowest_resonance": "none up to 2.9 THz, below which over 90% of the pure crystal's heat is carried", "the_guest's_neighbours": [{"to": "4 P", "distance_Å": 2.3, "stretching_constant_eV_per_Å2": 11.2}], "In's_neighbours_in_the_pure_crystal": [{"to": "4 P", "distance_Å": 2.57, "stretching_constant_eV_per_Å2": 5.6}], "principal_stiffnesses_against_moving_that_atom_alone_eV_per_Å2": {"Re": [22.1, 22.1, 22.1], "In in the pure crystal": [8.9, 8.9, 8.9]}}}, "agreement": "At 300 K, 1e20 of these defects per cm³ lower the mean conductivity by 46% in r²SCAN, 43% in HSE06 and 46% in PBEsol. So the methods roughly agree on the added resistivity, whose largest value is 1.52 times the smallest. Beside that of the In that it replaces, the guest's mean stiffness is 132% higher in r²SCAN, 127% higher in HSE06 and 148% higher in PBEsol. In every method the changes of mass and of the bonds scatter about equally. None of them has a resonance in the range that was searched.", "structure": {"host": {"cell_in_Å": {"r²SCAN": {"a": 5.947}, "HSE06": {"a": 5.922}, "PBEsol": {"a": 5.932}}, "sites_in_r²SCAN": [["In", "4a", 0.0, 0.0, 0.0], ["P", "4c", 0.25, 0.25, 0.25]], "starting_structure": "a measured one from the Crystallography Open Database"}, "the_guest's_place_in_r²SCAN_as_fractions_of_the_cell": [0.0, 0.0, 0.0], "nearby_atoms_in_r²SCAN_in_Å_from_the_guest_with_x_along_a_and_y_in_the_plane_of_a_and_b": [["Re", 0.0, 0.0, 0.0], ["P", 1.33, 1.33, 1.34], ["P", -1.34, -1.34, 1.34], ["P", -1.34, 1.33, -1.33], ["P", 1.33, -1.34, -1.33], ["In", 2.93, 2.93, 0.0], ["In", -2.93, -0.01, -2.93], ["In", 0.0, 2.93, -2.93], ["In", 2.93, -0.01, 2.93], ["In", 2.93, -2.93, 0.01], ["In", -0.01, -2.93, -2.93], ["In", 2.93, 0.0, -2.93], ["In", -2.93, 2.93, 0.01], ["In", -0.01, 2.93, 2.93], ["In", -2.93, -2.93, 0.0], ["In", 0.0, -2.93, 2.93], ["In", -2.93, 0.0, 2.93]]}, "notes": {"on all the methods": ["These values are for this defect alone, spread at random, with no clusters or precipitates. The higher concentrations may be far more than the crystal can dissolve.", "Spin–orbit coupling is left out.", "In r²SCAN, the added resistivity at 1e20 per cm³ changes by 1.5% without the finest mesh of wavevectors, by relaxation times, and by 7.7% if the second neighbours' own force constants come from the strain alone.", "In the small supercell, one k-point leaves a force of up to 0.15 eV/Å in r²SCAN on the structure that was relaxed with several. So the defect feels its periodic images strongly there, and the other methods' differences from r²SCAN are less sure.", "The pure crystal's own force constants and scattering rates were calculated once beforehand, in 161 core-hours, which the runs below leave out."]}, "run_times": ["r²SCAN relaxation in VASP, 3 runs (64 to 216 atoms): 653 to 4,072 s each on 32 vCPUs (AMD EPYC, Intel Xeon).", "r²SCAN relaxation in VASP (64 atoms): 925 s on 16 vCPUs (AMD EPYC).", "r²SCAN force constants in VASP (64 atoms): 4,223 s on 16 vCPUs (AMD EPYC).", "the change in the force constants, and the supercell's stability, 4 runs: 1 to 2 s each on 4 vCPUs (AMD EPYC, Intel Xeon).", "r²SCAN force constants in VASP, 2 runs (216 atoms): 6,184 to 8,759 s each on 32 vCPUs (AMD EPYC, Intel Xeon).", "the T-matrix, and the Boltzmann equation in phono3py, 3 runs: 286 to 401 s each on 16 vCPUs (AMD EPYC, Intel Xeon).", "the scattering's phase shifts, for any resonances, 3 runs: 96 to 109 s each on 16 vCPUs (AMD EPYC, Intel Xeon).", "HSE06 relaxation in VASP, 2 runs (64 atoms): 298 to 3,284 s each on 16 vCPUs (AMD EPYC, Intel Xeon).", "HSE06 force constants in VASP (64 atoms): 9,584 s on 16 vCPUs (AMD EPYC).", "PBEsol relaxation in VASP (64 atoms): 529 s on 16 vCPUs (AMD EPYC).", "PBEsol force constants in VASP (64 atoms): 1,077 s on 16 vCPUs (AMD EPYC)."]}